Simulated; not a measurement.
{"fragment": "AlCpCl", "formula": "AlC5H5Cl", "abbreviations": {"Cp": "cyclopentadienyl, C5H5"}, "face": "Ni₂Al₃(10-11)", "about": "Part of a network of reactions for the thermal atomic layer deposition of Ni2Al3 on itself. The slab was cut from the crystal at rev-vdW-DF2's lattice (a = 4.023, c = 4.895 Å), and is 8.5 Å thick, with its lowest 56% of atoms held and Al outermost. In rev-vdW-DF2 it had the lowest surface energy of 27 endings of 9 low-index faces that aren't polar, each in its smallest cell, at chemical potentials midway between those of the film's equilibria with its two neighbouring solids. In rev-vdW-DF2's tests of this slab with Cl, CO and an adatom, a finer k-mesh than the energies' moved an energy of adsorption by up to 0.01 eV (0.9%), a wider cell (where the site was the same) by 0.01 eV (0.9%), and more held layers by 0.04 eV (2.9%), where the percentages are of those energies' mean size.", "method": "Plane-wave PAW DFT. rev-vdW-DF2 made the structures and vibrations, from starts that learned potentials proposed, and r²SCAN+rVV10, optB88-vdW and RPBE are single points on those structures. optB88-vdW is close kin to rev-vdW-DF2, so their agreement shows little, and RPBE has no dispersion, so it binds large fragments too weakly. A star marks what is adsorbed. Each fragment is alone in its cell on a clean face, where a film that grows is crowded and rough. Energies are electronic, with no zero-point energy unless they say so. The slab is Al60Ni30, with its lowest 50 atoms held, in a cell of 1.21 nm² by 27.5 Å, with a dipole correction. Its k-mesh is 2×2 shifted for structures and 3×3 for energies, which are extrapolated from a Gaussian smearing of 0.2 eV. Each energy had a search for lower electronic states. rev-vdW-DF2's also tested for a magnet, and the other methods have spin only where it found one. Free molecules and solids were relaxed in rev-vdW-DF2 too, in cells and meshes of their own, and each method has one cutoff for them and the slab. Atoms count as bonded within 1.22 times the sum of their covalent radii plus 0.1 Å, and hollows of different stacking aren't told apart. Wavenumbers are with the slab held still, so by the reduced mass the stretch of a bond to one of its atoms is too low, by up to about half where that atom is much the lighter.", "search": "The learned potential PET-MAD relaxed 112 starts, which were made by docking it at random sites. It then tried 96 changes to the lowest. Another learned potential relaxed 144 more starts. DFT relaxed 5 of the proposed structures.", "known_errors": ["Against 9 binding energies of H, O and small molecules on Ru, Rh and Ir, derived from measurements, the mean absolute error was 0.33 eV (29% of the mean size) in rev-vdW-DF2, 0.49 (43%) in r²SCAN+rVV10, 0.33 (29%) in optB88-vdW and 0.29 (25%) in RPBE. In rev-vdW-DF2, all of them were too strong. RPBE's error is mostly that of NH₃ and two alkanes, which it binds too weakly or not at all. In rev-vdW-DF2, 7 differences between them of over 0.2 eV (0.61 on average) were 25% off, and 100% had the right sign. So rev-vdW-DF2 missed our pass mark (0.2 eV and 25%, with differences under 50% off and 85% right in sign). Trends between faces are barely tested. No measured case had a halogen, a precursor or a large ligand, or was on Mo or a compound.", "In all 26 whole reactions that were checked against tabulated enthalpies (of metal halides, carbonyls and RuO₄), all four methods put the way from the gaseous precursor to the film too far uphill, by a mean 1.6 to 1.9 eV a molecule (47% to 57% of the mean size). Their spread doesn't show this error, and how it's shared among the steps is unknown.", "A random 75 early fragments were searched again, about three times as hard and from another seed. In rev-vdW-DF2 that found a state over 0.1 eV lower (3% of a mean formation energy) in 6 of them, by at most 0.8 eV. The larger ones among them had had about 50 to 65 starts on PET-MAD, where later ones have 112."], "first_starts_that_became_something_else_on_PET-MAD": {"Al(Cp)* + Cl*": 15, "AlCl* + (Cp)*": 1}, "formation_energy_eV": {"reaction": "Al(solid) + 5 CH4(g) + HCl(g) → AlCpCl* + 8 H2(g)", "rev-vdW-DF2": 3.14, "r²SCAN+rVV10": 3.81, "optB88-vdW": 2.89, "RPBE": 4.87, "range": "1.98 eV, 54% of their mean size (0.92 eV without RPBE)", "signs": "agree"}, "in_rev-vdW-DF2": {"bonded": "Al to 4 Al; C to 1 Al (×2); Cl to 1 Al", "bonds_to_the_slab_Å": {"Al1–Al(s)": [2.62, 2.75, 2.75, 2.78], "C4–Al(s)": [2.1], "C6–Al(s)": [2.06], "Cl12–Al(s)": [2.39]}, "own_bonds_Å": {"Al1–C2": 1.98, "C2–C4": 1.56, "C4–C6": 1.55, "C6–C8": 1.49, "C2–C10": 1.49, "C8–C10": 1.36, "Al1–Cl12": 2.38}, "bader_charge_e": -1.92, "bader_charges_e": {"Al1": 0.87, "C2": -0.6, "C4": -0.6, "C6": -0.56, "C8": -0.12, "C10": -0.05, "Cl12": -0.9}, "work_function_eV": {"clean": 3.87, "with_it": 3.96}, "largest_move_of_a_slab_atom_Å": 0.4, "poses_and_their_eV_above_it_on_the_structures_mesh": [["Al to 4 Al; C to 1 Al (×2); Cl to 1 Al", 0.0], ["Al to 1 Al; Cl to 1 Al", 0.16], ["Al to 4 Al; Cl to 1 Al", 0.22], ["Al to 3 Al; C to 1 Al (×4); Cl to 1 Al", 0.25]], "structure_Å": "Al1 0.00 0.00 1.97; C2 0.04 -1.60 3.14; H3 -0.33 -1.41 4.17; C4 -0.89 -2.45 2.23; H5 -1.93 -2.49 2.60; C6 -0.23 -3.86 2.12; H7 -0.75 -4.63 2.74; C8 1.15 -3.61 2.61; H9 1.93 -4.39 2.64; C10 1.31 -2.38 3.15; H11 2.24 -2.01 3.59; Cl12 1.31 1.92 2.47; Al(s) -1.63 0.90 0.13; Al(s) 1.61 -1.00 -0.07; Al(s) 1.12 1.69 0.10; Al(s) -1.04 -1.86 0.22; Al(s) -0.29 -4.59 0.20"}, "run_times": ["a search for a fragment's poses with the learned potential PET-MAD (102 atoms): 754 s on 16 vCPUs (AMD EPYC).", "relaxations with a learned potential, and not DFT (102 atoms): 22 s on one shared H100.", "rev-vdW-DF2 relaxation of a slab, 6 runs (90 to 102 atoms): 31 to 1,152 s each on 16 vCPUs (AMD EPYC, Intel Xeon).", "rev-vdW-DF2 single point on a slab, with a search for lower electronic states, 3 runs (90 to 102 atoms): 22 to 587 s each on 16 vCPUs (AMD EPYC, Intel Xeon).", "r²SCAN+rVV10 single point on a slab, with a search for lower electronic states, 2 runs (90 to 102 atoms): 148 to 209 s each on 16 vCPUs (AMD EPYC, Intel Xeon).", "optB88-vdW single point on a slab, with a search for lower electronic states, 2 runs (90 to 102 atoms): 77 to 123 s each on 16 vCPUs (Intel Xeon).", "RPBE single point on a slab, with a search for lower electronic states, 2 runs (90 to 102 atoms): 62 to 205 s each on 16 vCPUs (Intel Xeon).", "rev-vdW-DF2 force constants of an adsorbate by finite differences in the DFT code, 2 runs (102 atoms): 809 to 1,908 s each on 16 vCPUs (AMD EPYC, Intel Xeon)."]}